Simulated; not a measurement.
{"material": "A monolayer of HfOF₂, of NbOI₂'s type", "method": "Plane-wave PAW DFT in VASP, with static nuclei and a dipole correction, for a free-standing layer. It's relaxed in r²SCAN+rVV10 at 700 eV and 8×6 k-points, and everything is relaxed again in each of r²SCAN, PBEsol and LDA. The polar form's lattice is relaxed. HSE06 gives single points on the r²SCAN+rVV10 structures, at 450 eV and 6×4 k-points. Levels are generalised Kohn–Sham ones, on the mesh and the lines of symmetry, or for HSE06 on its mesh and at the main method's edges and valleys. Spin–orbit coupling is left out unless it's named, and starts with spin were tried in r²SCAN+rVV10. The layer's type of structure is assumed, and it may never have been made in that form. The polar form is tested by shaking it and relaxing it again without symmetry, in one cell. A reversal is the same in every cell, on the polar form's lattice. Its path is a climbing-image elastic band without symmetry, by way of the lowest of several forms that lie midway between the polarities. Any other of those that lies under that band's top gets a band too, and the lowest top, to within 1%, is the barrier. It's tested for a lower way beside it, by its curvatures or, if it's a midway form, by a shake. HSE06's barrier is only the highest of its energies at the summits and wells of r²SCAN+rVV10's path, and not its own saddle's. Real layers switch by nuclei and moving walls, so the barrier gives no coercive field or Curie temperature. The FFT grids are set by hand, so that compared runs share them, and VASP warns wherever one is under its accurate size.", "definitions": "The layer has metal–oxygen chains along x, which halogens bridge along y, in a rectangular cell of 8 atoms. Its polar shift is the metals' along x, from midway between their oxygens. The pairing is the difference between the long and short metal–metal distances along y. The polarisation is the dipole per area, from Berry phases on the straight way from no shift, and the effective charge is a metal's share of that dipole over the shift.", "known_errors": ["Against measurements, r²SCAN+rVV10's mean absolute error, as a share of their mean, is 0.4% for lattice constants (16 values; 8% in changes between like cases, with 15 of 16 the right way; mark met); 21% for polar displacements in the types of NbOI₂ and CuInP₂S₆ (8 values, mostly too low; 33% in changes between like cases, with 5 of 5 the right way; mark missed); 5% for the metals' pairing in NbOI₂'s type (3 values, mostly too high; 16% in changes between like cases, with 3 of 3 the right way; mark met); and it's right on whether one cell is polar, antipolar or centred for 17 of 17 compounds (mark met). The marks are our own, and were set beforehand. Nearly all those measurements are of bulk crystals, and some at room temperature. They don't include the lattices of SnS, SnSe, GeS or GeSe, on which the methods differ far more.", "Polarisations and barriers weren't checked against measurements. In an early sample of these monolayers, r²SCAN+rVV10's barriers differ from the RPA's by 4.6% (4 cases, mostly above, and 8% at worst). A barrier depends steeply on the lattice. Repeats with other shakes and four times the search found no lower form, and moved the relaxed barriers by up to 0.2 meV a cell in SnS, GeSe and In₂Se₃, and 2.5 meV (0.9%) in CuInP₂S₆.", "In an early sample, Quantum ESPRESSO differs from VASP by 0.1% (2 cases, mostly below, and 0.8% at worst) in the polarisation, and 3.0% (2 cases, and 47% at worst) in the barrier. Each such percentage is the sum of the differences' sizes over the sum of the values'. A later case can differ by more than the sample's worst.", "Band edges and gaps weren't checked against measurements. These methods' gaps, HSE06's included, are usually under a free layer's quasiparticle gap."], "verdict": {"r²SCAN+rVV10": "It has no polar well along x. When shaken it falls by 249.3 meV a cell, to a form whose shift is 0.00 Å in size. So no barrier is given.", "r²SCAN": "It has no polar well along x. When shaken it falls by 244.6 meV a cell, to a form whose shift is 0.00 Å in size. So no barrier is given.", "PBEsol": "It has no polar well along x. When shaken it falls by 257.3 meV a cell, to a form whose shift is 0.00 Å in size. So no barrier is given.", "LDA": "It has no polar well along x. When shaken it falls by 289.7 meV a cell, to a form whose shift is 0.00 Å in size. So no barrier is given.", "methods_agree_on_whether_it_has_a_stable_polar_form": "yes", "lower_forms": "Another form, listed below or met on the path of reversal, lies under it by at least 249 meV a cell in r²SCAN+rVV10."}, "form_relaxed_from_a_polar_start": {"r²SCAN+rVV10": {"lattice_A": [3.93, 6.624], "thickness_A": 2.56, "polar_shift_A": 0.0, "pairing_A": 0.0}, "r²SCAN": {"lattice_A": [3.933, 6.642], "thickness_A": 2.56, "polar_shift_A": 0.0, "pairing_A": 0.0}, "PBEsol": {"lattice_A": [3.937, 6.621], "thickness_A": 2.57, "polar_shift_A": 0.0, "pairing_A": 0.0}, "LDA": {"lattice_A": [3.919, 6.559], "thickness_A": 2.54, "polar_shift_A": 0.0, "pairing_A": 0.0}, "r²SCAN+rVV10_bonds_A": ["Hf: 1 O at 1.96, 1 O at 1.97, 4 F at 2.09"], "gap_eV": {"r²SCAN+rVV10": 4.2, "r²SCAN": 4.211, "PBEsol": 3.618, "PBEsol with spin–orbit coupling": 3.562, "LDA": 3.511, "HSE06": 5.273}, "valence_and_conduction_edges_against_the_vacuum_above_eV": {"r²SCAN+rVV10": [-7.061, -2.861], "r²SCAN": [-7.064, -2.852], "PBEsol": [-6.74, -3.121], "PBEsol with spin–orbit coupling": [-6.716, -3.154], "LDA": [-6.971, -3.46], "HSE06": [-7.803, -2.529]}, "their_places": {"r²SCAN+rVV10": ["Γ", "Γ"], "PBEsol with spin–orbit coupling": ["Γ", "Γ"], "HSE06": ["Γ", "Γ"]}}, "other_forms'_energies_on_that_lattice_meV_per_cell": {"with no polar shift": {"r²SCAN+rVV10": 0.0, "r²SCAN": 0.0, "PBEsol": 0.0, "LDA": 0.0}, "with the cell's two metals shifted opposite ways": {"r²SCAN+rVV10": "relaxes to no shift", "r²SCAN": "relaxes to no shift", "PBEsol": "relaxes to no shift", "LDA": "relaxes to no shift"}}, "other_forms'_energies_on_their_own_lattices_meV_per_cell": {"with no polar shift": {"r²SCAN+rVV10": 0.0, "r²SCAN": 0.0, "PBEsol": 0.0, "LDA": 0.0}, "with the cell's two metals shifted opposite ways": {"r²SCAN+rVV10": "relaxes to no shift", "r²SCAN": "relaxes to no shift", "PBEsol": "relaxes to no shift", "LDA": "relaxes to no shift"}}, "other_forms_in_larger_cells": {"search": "The learned potential PET-MAD relaxed 96 shaken starts in cells of 1×1, 2×1 and 1×2, on the polar form's lattice. r²SCAN+rVV10 then roughly relaxed its lowest other forms, which can lead back to one that is listed above.", "r²SCAN+rVV10": [{"cell": "1×1", "energy_over_the_polar_form_meV_per_cell": -249.0, "space_group_within_0.1_A": "Pmma", "size_of_its_step_V": 0.0, "thickness_A": 2.4}, {"cell": "1×2", "energy_over_the_polar_form_meV_per_cell": -162.0, "space_group_within_0.1_A": "Pmma", "size_of_its_step_V": 0.0, "thickness_A": 3.57}]}, "r²SCAN+rVV10_structure_relaxed_from_a_polar_start": {"cell_A": [[3.9302, 0.0, 0.0], [0.0, 6.6236, 0.0], [0.0, 0.0, 17.0]], "fractional_positions": {"Hf": "0.0124 0.7500 0.5000; 0.0124 0.2500 0.5000", "O": "0.5125 0.7500 0.5000; 0.5125 0.2500 0.5000", "F": "0.0126 0.0000 0.5753; 0.0126 0.0000 0.4247; 0.0126 0.5000 0.5753; 0.0126 0.5000 0.4247"}}, "run_times": ["r²SCAN+rVV10 relaxation in VASP, 8 runs (8 atoms): 252 to 8,893 s each on 16 vCPUs (AMD EPYC, Intel Xeon).", "r²SCAN+rVV10 single point and bands in VASP (8 atoms): 340 s on 32 vCPUs (AMD EPYC).", "r²SCAN+rVV10 relaxation in VASP, 3 runs (8 to 16 atoms): 320 to 1,621 s each on 32 vCPUs (AMD EPYC).", "r²SCAN relaxation in VASP, 4 runs (8 atoms): 169 to 2,113 s each on 16 vCPUs (AMD EPYC).", "r²SCAN single point and bands in VASP (8 atoms): 280 s on 32 vCPUs (AMD EPYC).", "r²SCAN relaxation in VASP, 3 runs (8 atoms): 876 to 1,835 s each on 32 vCPUs (AMD EPYC).", "PBEsol relaxation in VASP, 6 runs (8 atoms): 89 to 1,542 s each on 16 vCPUs (AMD EPYC).", "PBEsol single point and bands in VASP (8 atoms): 244 s on 16 vCPUs (AMD EPYC).", "PBEsol single point and bands with spin–orbit coupling in VASP (8 atoms): 1,295 s on 32 vCPUs (AMD EPYC).", "LDA relaxation in VASP, 6 runs (8 atoms): 124 to 1,629 s each on 16 vCPUs (AMD EPYC).", "LDA single point and bands in VASP (8 atoms): 182 s on 16 vCPUs (Intel Xeon).", "HSE06 single point in VASP (8 atoms): 481 s on 32 vCPUs (AMD EPYC).", "r²SCAN+rVV10 single points with spin in VASP (8 atoms): 1,150 s on 16 vCPUs (AMD EPYC).", "a search for other forms with the learned potential PET-MAD (16 atoms): 107 s on 16 vCPUs (AMD EPYC).", "r²SCAN+rVV10 single points in VASP (8 atoms): 146 s on 16 vCPUs (AMD EPYC).", "r²SCAN+rVV10 single points in VASP (16 atoms): 161 s on 32 vCPUs (AMD EPYC)."]}